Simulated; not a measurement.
{"formula": "RbSrCrO4", "space_group": "P2_1/m", "property": "magnetic ordering temperature, exchange couplings and magnons", "method": {"name": "r²SCAN+U (U = 1 eV on Cr) fit to collinear orders' energies, with a classical Monte Carlo", "program": "The DFT code and UppASD 6.0.2", "known_error": "On oxides and fluorides with a U it was mostly too low, and came within a quarter of the measured ordering temperature for 7 of 9 in our first test but only 1 of 11 in a second, where it gave 0.1 to 2 times the measured one, and it was far too high for a ferromagnetic iodide."}, "notes": ["These values belong to the calculated collinear order, which may well not be the real one, and another order would have others.", "The couplings are from the energies of collinear orders, with the relaxed crystal held. 17 runs were made, in cells of up to 28 atoms. The k-meshes have 36 to 72 points.", "The model leaves out anisotropy, which can hold a collinear order against a small gain.", "The Curie–Weiss temperature is much rougher than an ordering temperature, and can have the wrong sign where couplings compete.", "A coupling's neighbours are the number of such pairs that an atom of its first site has, on average.", "With the same couplings, quantum spins S would have mean-field and Curie–Weiss temperatures (S + 1)/S times as large as these classical ones.", "With a U the couplings and magnons may still be too strong. Classical spins order too low, which can hide that in the temperature.", "The remaining notes are on the crystal's structure and ground state.", "r²SCAN+U can choose the wrong magnetic order, or give one to a crystal that really has none."], "caution": "The crystal's structure or ground state is in some doubt; see the notes after the results.", "structure": {"cell": {"a": 6.034, "b": 5.799, "c": 7.596, "beta": 106.41}, "sites": [["Rb", "2e", 0.2031, 0.25, 0.4312], ["Sr", "2e", 0.2736, 0.25, 0.9491], ["Cr", "2e", 0.7285, 0.25, 0.8193], ["O", "2e", 0.9015, 0.25, 0.0394], ["O", "2e", 0.912, 0.25, 0.6868], ["O", "4f", 0.4536, 0.5204, 0.2072]], "relaxed_in": "r²SCAN+U (U = 1 eV on Cr)", "starting_structure": "a calculated one from the Alexandria database"}, "values": {"curie_temperature_K": null, "mean_field_temperature_K": null, "curie_weiss_temperature_K": 2.6, "model_keeps_the_order": false, "magnon_bandwidth_meV": null, "mean_spins_with_what_they_induce_μB": {"Cr": 1.0}, "chief_couplings": [{"pair": "Cr–Cr", "distance_Å": 4.65, "neighbours": 2, "J_meV": 0.44}, {"pair": "Cr–Cr", "distance_Å": 5.27, "neighbours": 2, "J_meV": 0.02}, {"pair": "Cr–Cr", "distance_Å": 5.66, "neighbours": 2, "J_meV": 0.01}, {"pair": "Cr–Cr", "distance_Å": 5.8, "neighbours": 2, "J_meV": -0.16}, {"pair": "Cr–Cr", "distance_Å": 6.03, "neighbours": 2, "J_meV": 0.01}, {"pair": "Cr–Cr", "distance_Å": 7.19, "neighbours": 2, "J_meV": 0.02}]}, "ground_state": {"method": "r²SCAN+U", "program": "dft", "energy_above_hull_meV_per_atom": 56, "magnetic_order": "ferromagnetic", "kind_of_order_is_decided_in_this_method": false}, "notes_on_the_results": {"notes": ["They are fitted to E = −Σ J e·e over pairs of unit vectors, so a positive J favours parallel spins. There are 7 couplings, out to 7.6 Å, which take in those of longer bonds. Of the couplings, 1 is too small to tell from none, and taken as none. The fit misses the energies by 0.00 meV per spin, where those energies span 0.97 meV per spin.", "All of one atom's couplings add up to: Cr +0.67 meV.", "Cooled in UppASD, the model ends in a spiral with a period of about 26 Å, 0.02 meV per spin below this order. That gain is 4.6% of the cooled state's energy. In that state the Cr–Cr pairs at 4.65 Å that are parallel in this order have a mean cosine of +0.77, and the Cr–Cr pairs at 5.80 Å that are parallel in this order have a mean cosine of +0.17.", "In a classical Monte Carlo (UppASD) the cooled state orders at 0.64 K, against 2.7 K in mean field. Since that state isn't the collinear order that was calculated, neither of its temperatures is given as a value.", "The remaining notes are on the crystal's structure and ground state.", "The magnetic order is undecided, since the lowest states are too close to rank with confidence.", "In our tests on oxides of tetravalent or pentavalent Cr, so narrow a gap in r²SCAN with a U was typically a quarter of HSE06's. So it may be several times too narrow, though the only one that we could set against measurement was too wide."]}, "run_times": {"this_property": ["r²SCAN+U single point, 2 runs (14 atoms, 72 k-points, spin-polarised): 38 to 53 s each on 4 vCPUs (Intel Xeon).", "r²SCAN+U single point, 15 runs (28 atoms, spin-polarised): from 11 s (36 k-points) to 33 s (40 k-points) on 16 vCPUs (Intel Xeon), summing to 5.2 min.", "UppASD, classical Heisenberg Monte Carlo temperature scan with the model's ground state (2 spins and 12 couplings per cell, supercells of some thousands of spins): 20 s on 16 vCPUs (AMD EPYC).", "Together these used 95 vCPU-minutes."]}}